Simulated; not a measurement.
{"material": "amorphous InGaZnO₄", "defect": "Re in place of In", "method": "These results are calculated by density functional theory, in the hybrid HSE06 unless a key names another functional. The film is modelled by 6 periodic cells, with no surface, which were chosen from 8 for a low energy and a wide gap. First the learned potential PET-MAD-S 1.6 quenched them from the melt at about 60 K/ps, with springs to keep hot anions from pairing. r²SCAN then aged each by keeping whichever of over 100 local disturbances lowered it, and r²SCAN+rVV10 relaxed it to zero stress. Plain r²SCAN then relaxed its atoms once more. Each site is a random In atom of a cell. The film only relaxes about the defect, and isn't melted or annealed with it, so an impurity that was there during growth may be bonded otherwise. Our plane-wave PAW DFT code relaxed each charge at fixed volume and spin, first in r²SCAN (500 eV) from distorted starts and from the neighbouring charges' structures, and then in HSE06 (450 eV) from the best of those, at the k-point (¼, ¼, ¼), with Γ too for the band edges. Spin–orbit coupling and zero-point motion are left out. Charged cells have Kumagai and Oba's correction, and vertical levels that of Gake et al., both in our own code, with the film's dielectric constants from perturbation theory in r²SCAN, at Γ in one to three of its cells.", "known_error": "In our tests, mostly on vacancies, H and main-group guests in oxides and nitrides, a site's thermodynamic level in HSE06 moved by 0.05 eV in VASP at the same structures (root mean square), by 0.2 in a cell four times as large, and by 0.2 with 60% more starts, which moved a mean of six sites by 0.1. Most hardly moved, and a few by 1 eV or more. Those starts moved HSE06's vertical levels by 0.4 eV, and formation energies in both HSE06 and r²SCAN by 0.2, apart from two sites in Si₃N₄. Where we compared them, HSE06's gaps of such cells lay from about 1.5 eV under measured ones (SiO₂ and AlN) to about 1 over (Nb₂O₅), so whether a level near an edge is in a real film's gap isn't settled.", "check_against_measurements": "In HSE06, eleven vertical levels in amorphous oxides were 0.9 eV from measured absorption, photoemission and detrapping energies (root mean square), which misses our bar of 0.6, though an absorption also has the attraction that these leave out. The error in a change was 1.2 eV, against 2.1 for predicting none. HSE06's thermodynamic levels in two silicate glasses failed against redox potentials in melts: under 80% of pairs were in order, and changes were worse than predicting none. A melt compensates each charge and these cells don't, and the errors follow the defect's charge, by about 1 eV for each unit.", "definitions": "A level is the Fermi level at which two relaxed charges are equal in energy, whatever barrier lies between them. A vertical level keeps the atoms of its first charge, and has no attraction between electron and hole. Each method's edges are its own highest filled and lowest empty levels of the same cell with nothing added. They can be tail states, and they and the film's own traps can lie on the miscoordinated atoms that a fast quench leaves. U is the level at which a charge gains an electron less that at which it loses one. It is given only at sites where every carrier is on or beside the defect, and the spin on the Re changes in both steps with no bond between anions made or broken, so its mean needn't be the difference of the mean levels. A carrier counts as spread if under about half of it lies in a sphere of 15 atoms' volume. So small a cell can't hold a shallow, hydrogen-like state. A state with no unpaired electron is spin-restricted. Each method has its own state of each charge, which is the lowest that it found, except that one with a spread carrier has to be 0.7 eV lower to count, and one with a carrier trapped elsewhere 0.5 eV. Charges that weren't tried can be lower, as the film itself can trap further carriers. A bond is any contact within 0.45 Å of the covalent radii's sum that no third atom bridges at over 80°. Formation energies have the Fermi level at the method's own valence edge, and exchange atoms with hcp Re and tetragonal In. They leave out what the glass itself gained, where undoing the defect shows a gain. If the Re held all the change, its formal valence would be the charge plus 3. An atom's spin or share is that in its Voronoi cell.", "charges_tried": ["+3", "+2", "+1", "0", "−1"], "charges_left_out_as_too_large_for_the_cell": ["+4"], "site": "2 of 6", "place_angstrom": [2.47, 7.81, 7.76], "bonds_of_the_In_that_was_there_in_r2scan": "O at 2.04, O at 2.08, O at 2.11, O at 2.13, O at 2.33 Å", "the_host_cells_atoms_by_number_of_bonds_in_r2scan": {"Ga": {"4": 6, "5": 8, "6": 1}, "In": {"5": 10, "6": 5}, "O": {"3": 24, "4": 36}, "Zn": {"4": 9, "5": 6}}, "structure_before_relaxing_made_from_the_r2scan_host": {"lattice_angstrom": [[10.762, 0.066, 0.097], [0.063, 10.805, 0.177], [0.095, 0.18, 10.939]], "positions_angstrom": {"Ga1": [2.59, 1.94, 9.95], "Ga2": [9.46, 5.18, 1.3], "Ga3": [8.39, 5.13, 3.94], "Ga4": [1.26, 4.55, 8.1], "Ga5": [6.29, 9.72, 11.12], "Ga6": [4.01, 0.73, 1.12], "Ga7": [6.74, 2.55, 2.58], "Ga8": [10.68, 6.8, 5.81], "Ga9": [8.2, 8.57, 4.91], "Ga10": [0.87, 7.82, 10.65], "Ga11": [3.27, 10.95, 4.59], "Ga12": [10.82, 9.31, 8.26], "Ga13": [5.03, 8.96, 6.16], "Ga14": [10.84, 10.17, 5.41], "Ga15": [7.65, 3.0, 7.92], "In16": [9.28, 6.02, 9.02], "In17": [0.11, 2.49, 3.29], "In18": [4.53, 4.32, 8.61], "In19": [1.58, 4.73, 0.12], "In20": [3.79, 6.86, 1.08], "In21": [5.02, 1.25, 7.4], "In22": [6.45, 4.66, 0.59], "In23": [7.12, 6.26, 6.6], "In24": [5.58, 7.35, 9.18], "In25": [9.94, 1.98, 0.24], "In26": [10.5, 1.49, 8.12], "In27": [7.66, 9.73, 8.04], "In28": [9.11, 10.71, 2.88], "In29": [1.54, -0.77, 1.87], "O30": [0.79, 1.58, 9.8], "O31": [6.65, 2.2, 6.33], "O32": [8.01, 4.81, 7.81], "O33": [10.56, 5.55, 7.14], "O34": [3.7, 5.92, 4.23], "O35": [1.93, 3.27, 3.97], "O36": [2.5, 5.78, 7.56], "O37": [8.74, 2.41, 9.47], "O38": [5.19, 3.3, 3.35], "O39": [0.21, 6.23, 1.0], "O40": [3.24, 0.99, 2.78], "O41": [0.17, 4.73, 9.59], "O42": [0.91, 6.65, 4.17], "O43": [9.47, 10.35, 9.03], "O44": [1.7, 10.01, 4.28], "O45": [2.45, 6.85, 10.43], "O46": [6.78, 5.02, 4.88], "O47": [5.78, 6.3, 1.88], "O48": [5.98, 2.78, 8.81], "O49": [10.55, 3.63, 1.44], "O50": [3.52, 1.16, 5.84], "O51": [9.92, 0.97, 4.46], "O52": [4.34, 8.73, 8.19], "O53": [4.11, 3.74, 6.53], "O54": [4.89, 8.53, 10.82], "O55": [5.25, 6.01, 7.52], "O56": [10.02, 9.07, 4.0], "O57": [6.51, 7.97, 5.59], "O58": [0.98, 3.03, 7.03], "O59": [4.65, 9.75, 4.46], "O60": [8.87, 6.41, 2.65], "O61": [7.66, 8.47, 0.38], "O62": [3.41, 2.37, 0.53], "O63": [7.3, 1.08, 3.52], "O64": [8.87, 6.82, 5.34], "O65": [8.54, 0.46, 0.73], "O66": [9.07, 2.29, 6.86], "O67": [7.85, 4.05, 2.41], "O68": [2.81, 10.54, 0.41], "O69": [7.53, 7.61, 8.38], "O70": [5.66, 10.69, 1.51], "O71": [9.84, 4.11, 4.41], "O72": [6.04, 10.35, 6.89], "O73": [6.3, 2.59, 0.79], "O74": [10.92, 0.94, 1.97], "O75": [0.5, 8.24, 6.59], "O76": [1.64, 9.1, 9.21], "O77": [10.29, 7.79, 9.43], "O78": [2.63, 3.78, 9.35], "O79": [3.59, 0.92, 8.82], "O80": [8.37, 5.52, 10.86], "O81": [0.57, 10.71, 7.01], "O82": [2.87, 4.91, 1.76], "O83": [3.44, 7.96, 5.93], "O84": [5.09, 5.59, 10.27], "O85": [6.61, 10.75, 9.64], "O86": [8.71, 9.92, 6.14], "O87": [10.83, 8.96, 1.07], "O88": [7.55, 9.1, 3.23], "O89": [2.63, 8.15, 2.28], "Zn90": [9.31, 9.74, 10.92], "Zn91": [3.38, 3.04, 2.48], "Zn92": [2.5, 2.79, 5.85], "Zn93": [7.36, 7.53, 2.01], "Zn94": [2.01, 5.19, 3.55], "Zn95": [7.1, 1.61, 10.35], "Zn96": [2.75, 7.88, 4.16], "Zn97": [6.07, 10.35, 3.41], "Zn98": [5.56, 3.35, 5.28], "Zn99": [5.35, 5.39, 3.52], "Zn100": [10.04, 3.86, 6.28], "Zn101": [10.63, 7.55, 2.73], "Zn102": [8.13, 1.13, 5.47], "Zn103": [3.49, 9.87, 9.66], "Zn104": [3.84, 5.79, 6.11], "Re105": [2.47, 7.81, 7.76]}}, "gap_in_hse06_ev": 2.61, "gap_in_r2scan_ev": 1.39, "levels": [{"charges": "+3/+2", "above_valence_edge_in_hse06_ev": 1.57, "below_conduction_edge_in_hse06_ev": 1.05, "above_valence_edge_in_r2scan_ev": 0.82}, {"charges": "+2/+1", "above_valence_edge_in_hse06_ev": 2.5, "below_conduction_edge_in_hse06_ev": 0.11, "above_valence_edge_in_r2scan_ev": 1.61}, {"charges": "+1/0", "above_valence_edge_in_hse06_ev": null, "below_conduction_edge_in_hse06_ev": null, "notes_on_hse06": ["Here there is no value, as a carrier is spread over the cell at charge 0."]}, {"charges": "0/−1", "above_valence_edge_in_hse06_ev": null, "below_conduction_edge_in_hse06_ev": null, "notes_on_hse06": ["Here there is no value, as a carrier is spread over the cell at charge 0 and −1."]}], "vertical_levels": [{"from_charge": "+3", "to_charge": "+2", "above_valence_edge_in_hse06_ev": 2.67, "below_conduction_edge_in_hse06_ev": -0.06, "notes_on_hse06": ["Here it lies within the conduction band."]}, {"from_charge": "+2", "to_charge": "+3", "above_valence_edge_in_hse06_ev": 0.42, "below_conduction_edge_in_hse06_ev": 2.19}, {"from_charge": "+1", "to_charge": "+2", "above_valence_edge_in_hse06_ev": 0.95, "below_conduction_edge_in_hse06_ev": 1.67}], "u_by_charge_in_hse06_ev": {"+2": 0.93}, "states_in_hse06": [{"charge": "+3", "unpaired_electrons": 1, "carriers": "on or beside the defect", "lowest_of_the_charges_tried_at_fermi_levels": "below 1.57 eV", "formation_energy_in_r2scan_ev": -1.91, "correction_included_in_hse06_ev": 1.46, "bonds_of_the_added_Re": "O at 1.74, O at 1.81, O at 1.84, O at 1.86, O at 1.98 Å", "atoms_with_most_spin": [{"atom": "Re105", "spin": 0.69}, {"atom": "O52", "spin": 0.12, "from_the_added_atom_angstrom": 1.8, "bonds": "Re at 1.81, Zn at 2.12, In at 2.13 Å"}], "other_minima": [{"uncorrected_energy_over_this_in_hse06_ev": 0.41, "unpaired_electrons": 1}], "unpaired_electrons_tried_in_either_method": [1, 3], "starts": {"HSE06": 2, "r²SCAN": 14}, "largest_force_ev_per_angstrom": 0.011, "relaxed_positions_of_atoms_that_moved_over_0.15_angstrom": {"Ga10": [0.7, 7.6, 10.82], "Ga13": [5.15, 8.97, 5.87], "Ga14": [10.9, 10.37, 5.23], "O33": [10.68, 5.46, 7.14], "O34": [3.7, 6.13, 4.37], "O36": [2.46, 6.08, 7.67], "O38": [5.22, 3.45, 3.4], "O39": [0.17, 6.11, 1.14], "O40": [3.49, 1.17, 2.8], "O44": [1.77, 10.11, 4.19], "O52": [4.07, 8.37, 8.36], "O57": [6.5, 7.85, 5.43], "O59": [4.65, 9.73, 4.29], "O62": [3.21, 2.41, 0.47], "O64": [8.93, 6.94, 5.48], "O70": [5.61, 10.77, 1.36], "O72": [5.76, 10.06, 7.15], "O75": [0.76, 8.04, 6.73], "O76": [1.79, 9.06, 8.81], "O81": [0.42, 10.6, 6.91], "O83": [3.31, 8.32, 6.03], "O86": [8.46, 10.0, 6.13], "Zn97": [6.08, 10.39, 3.21], "Zn104": [4.04, 5.65, 6.13], "Re105": [2.51, 7.82, 7.62]}}, {"charge": "+2", "unpaired_electrons": 2, "carriers": "on or beside the defect", "lowest_of_the_charges_tried_at_fermi_levels": "above 1.57 eV and below 2.50 eV", "formation_energy_in_r2scan_ev": -1.1, "correction_included_in_hse06_ev": 0.7, "bonds_of_the_added_Re": "O at 1.84, O at 1.85, O at 1.86, O at 1.89, O at 2.08 Å", "atoms_with_most_spin": [{"atom": "Re105", "spin": 1.42}, {"atom": "O52", "spin": 0.14, "from_the_added_atom_angstrom": 1.9, "bonds": "Re at 1.89, In at 2.08, Zn at 2.08 Å"}, {"atom": "O36", "spin": 0.12, "from_the_added_atom_angstrom": 1.9, "bonds": "Re at 1.85, Ga at 1.97, Zn at 2.06 Å"}], "other_minima": [{"uncorrected_energy_over_this_in_hse06_ev": 0.27, "unpaired_electrons": 0}, {"uncorrected_energy_over_this_in_hse06_ev": 0.35, "unpaired_electrons": 2}], "unpaired_electrons_tried_in_either_method": [0, 2], "starts": {"HSE06": 3, "r²SCAN": 14}, "largest_force_ev_per_angstrom": 0.033, "relaxed_positions_of_atoms_that_moved_over_0.15_angstrom": {"Ga1": [2.56, 2.0, 9.81], "Ga10": [0.72, 7.6, 10.8], "Ga13": [5.12, 9.0, 5.92], "Ga14": [10.88, 10.33, 5.25], "In18": [4.66, 4.26, 8.68], "O34": [3.68, 6.09, 4.39], "O36": [2.4, 6.04, 7.53], "O39": [0.19, 6.1, 1.13], "O40": [3.45, 1.13, 2.78], "O52": [4.18, 8.47, 8.28], "O59": [4.67, 9.75, 4.3], "O62": [3.24, 2.39, 0.46], "O70": [5.62, 10.78, 1.37], "O72": [5.87, 10.2, 7.03], "O75": [0.63, 8.03, 6.72], "O76": [1.78, 9.07, 8.83], "O81": [0.47, 10.62, 6.91], "O83": [3.29, 8.38, 5.99], "O86": [8.54, 9.97, 6.13], "Zn97": [6.07, 10.4, 3.23], "Zn104": [3.9, 5.62, 6.19], "Re105": [2.52, 7.89, 7.59]}}, {"charge": "+1", "unpaired_electrons": 3, "carriers": "on or beside the defect", "lowest_of_the_charges_tried_at_fermi_levels": "above 2.50 eV", "formation_energy_in_r2scan_ev": 0.51, "correction_included_in_hse06_ev": 0.2, "bonds_of_the_added_Re": "O at 1.93, O at 2.00, O at 2.01, O at 2.01, O at 2.19, O at 2.21 Å", "atoms_with_most_spin": [{"atom": "Re105", "spin": 2.24}, {"atom": "O52", "spin": 0.17, "from_the_added_atom_angstrom": 1.9, "bonds": "Re at 1.93, Zn at 1.95, In at 2.12 Å"}, {"atom": "O36", "spin": 0.15, "from_the_added_atom_angstrom": 2.0, "bonds": "Ga at 1.83, Zn at 1.97, Re at 2.01 Å"}], "other_minima": [{"uncorrected_energy_over_this_in_hse06_ev": 0.28, "unpaired_electrons": 1}], "unpaired_electrons_tried_in_either_method": [1, 3], "starts": {"HSE06": 3, "r²SCAN": 13}, "largest_force_ev_per_angstrom": 0.02, "relaxed_positions_of_atoms_that_moved_over_0.15_angstrom": {"Ga1": [2.57, 2.14, 9.83], "Ga12": [10.94, 9.2, 8.12], "In18": [4.71, 4.33, 8.67], "In20": [3.79, 6.93, 1.28], "In22": [6.54, 4.66, 0.74], "In24": [5.84, 7.38, 9.52], "O32": [7.67, 4.85, 7.98], "O33": [10.32, 5.47, 7.16], "O34": [3.67, 6.11, 4.31], "O36": [2.1, 6.0, 7.32], "O43": [9.57, 10.28, 8.94], "O45": [2.59, 6.88, 10.27], "O50": [3.63, 1.24, 5.78], "O52": [4.46, 8.77, 8.7], "O54": [5.12, 8.4, 11.19], "O55": [4.84, 6.28, 7.73], "O68": [2.84, 10.4, 0.49], "O72": [5.95, 10.24, 6.99], "O75": [0.1, 8.36, 6.35], "O76": [1.81, 8.88, 8.93], "O78": [2.7, 3.95, 9.26], "O83": [3.41, 8.14, 6.35], "O84": [5.29, 5.53, 10.3], "O86": [8.56, 9.95, 6.06], "O87": [10.91, 8.96, 0.91], "O89": [2.47, 8.07, 2.41], "Zn96": [2.59, 7.96, 4.4], "Zn103": [3.31, 10.04, 9.63], "Zn104": [3.65, 5.68, 6.14], "Re105": [3.09, 7.5, 8.21]}}, {"charge": "0", "unpaired_electrons": 2, "carriers": "some spread over the cell", "bonds_of_the_added_Re": "O at 1.94, O at 2.00, O at 2.01, O at 2.01, O at 2.19, O at 2.20 Å", "atoms_with_most_spin": [{"atom": "Re105", "spin": 2.23}, {"atom": "O52", "spin": 0.16, "from_the_added_atom_angstrom": 1.9, "bonds": "Re at 1.94, Zn at 1.95, In at 2.13 Å"}, {"atom": "O36", "spin": 0.14, "from_the_added_atom_angstrom": 2.0, "bonds": "Ga at 1.84, Zn at 1.97, Re at 2.01 Å"}], "other_minima": [{"uncorrected_energy_over_this_in_hse06_ev": 0.0, "unpaired_electrons": 4}, {"uncorrected_energy_over_this_in_hse06_ev": 0.06, "unpaired_electrons": 2}, {"uncorrected_energy_over_this_in_hse06_ev": 0.68, "unpaired_electrons": 0}, {"uncorrected_energy_over_this_in_hse06_ev": 0.83, "unpaired_electrons": 0, "carriers": "on or beside the defect"}], "unpaired_electrons_tried_in_either_method": [0, 2, 4], "starts": {"HSE06": 7, "r²SCAN": 17}, "largest_force_ev_per_angstrom": 0.022, "relaxed_positions_of_atoms_that_moved_over_0.15_angstrom": {"Ga1": [2.56, 2.13, 9.84], "Ga12": [10.94, 9.2, 8.12], "In18": [4.7, 4.33, 8.68], "In20": [3.78, 6.92, 1.28], "In22": [6.53, 4.66, 0.74], "In24": [5.85, 7.38, 9.53], "O32": [7.66, 4.85, 7.98], "O33": [10.32, 5.47, 7.16], "O34": [3.67, 6.12, 4.32], "O36": [2.1, 6.0, 7.32], "O45": [2.58, 6.87, 10.27], "O52": [4.46, 8.77, 8.7], "O54": [5.1, 8.41, 11.19], "O55": [4.84, 6.28, 7.73], "O68": [2.84, 10.4, 0.49], "O72": [5.94, 10.24, 6.99], "O75": [0.1, 8.36, 6.36], "O76": [1.81, 8.88, 8.93], "O78": [2.69, 3.95, 9.27], "O83": [3.4, 8.15, 6.36], "O84": [5.28, 5.53, 10.31], "O86": [8.56, 9.95, 6.06], "O87": [10.9, 8.96, 0.9], "O89": [2.45, 8.07, 2.41], "Zn96": [2.58, 7.96, 4.41], "Zn103": [3.31, 10.03, 9.64], "Zn104": [3.64, 5.68, 6.14], "Re105": [3.09, 7.5, 8.22]}}, {"charge": "−1", "unpaired_electrons": 3, "carriers": "some spread over the cell", "bonds_of_the_added_Re": "O at 1.93, O at 2.00, O at 2.01, O at 2.01, O at 2.17, O at 2.19 Å", "atoms_with_most_spin": [{"atom": "Re105", "spin": 2.23}, {"atom": "O52", "spin": 0.17, "from_the_added_atom_angstrom": 1.9, "bonds": "Re at 1.93, Zn at 1.95, In at 2.13 Å"}, {"atom": "O36", "spin": 0.15, "from_the_added_atom_angstrom": 2.0, "bonds": "Ga at 1.84, Zn at 1.97, Re at 2.01 Å"}], "other_minima": [{"uncorrected_energy_over_this_in_hse06_ev": 0.13, "unpaired_electrons": 3}, {"uncorrected_energy_over_this_in_hse06_ev": 0.62, "unpaired_electrons": 5}, {"uncorrected_energy_over_this_in_hse06_ev": 0.79, "unpaired_electrons": 5}], "unpaired_electrons_tried_in_either_method": [1, 3, 5], "starts": {"HSE06": 5, "r²SCAN": 16}, "largest_force_ev_per_angstrom": 0.031, "relaxed_positions_of_atoms_that_moved_over_0.15_angstrom": {"Ga1": [2.55, 2.13, 9.83], "Ga12": [10.93, 9.2, 8.12], "In18": [4.69, 4.32, 8.69], "In20": [3.77, 6.92, 1.28], "In22": [6.53, 4.66, 0.75], "In23": [6.98, 6.27, 6.65], "In24": [5.85, 7.37, 9.55], "O32": [7.65, 4.84, 7.98], "O33": [10.31, 5.46, 7.16], "O34": [3.66, 6.13, 4.33], "O36": [2.08, 6.0, 7.32], "O45": [2.57, 6.86, 10.26], "O52": [4.46, 8.76, 8.71], "O54": [5.09, 8.42, 11.2], "O55": [4.82, 6.27, 7.74], "O68": [2.85, 10.4, 0.49], "O72": [5.93, 10.23, 6.99], "O75": [0.1, 8.35, 6.36], "O76": [1.81, 8.88, 8.92], "O78": [2.68, 3.94, 9.26], "O83": [3.39, 8.15, 6.36], "O84": [5.26, 5.53, 10.31], "O86": [8.56, 9.94, 6.06], "O87": [10.9, 8.97, 0.88], "O89": [2.42, 8.06, 2.41], "Zn96": [2.57, 7.96, 4.41], "Zn103": [3.31, 10.02, 9.64], "Zn104": [3.63, 5.67, 6.14], "Re105": [3.09, 7.49, 8.22]}}]}